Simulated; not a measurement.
{"formula": "Sr2PdSnO6", "space_group": "P2_1/c", "property": "band gap under pressure", "method": {"name": "r²SCAN, from cells of slightly less and more volume with the shape and atoms relaxed, at 0 K", "program": "dft", "known_error": "In our tests of r²SCAN on nine mostly stiff crystals without moments, the gap's dE/d ln V was on average 1.0 eV from the measured one and its dE/dP 7 meV per GPa, though a soft crystal's error per GPa can be many times that."}, "notes": ["The slopes leave out spin–orbit coupling, which can change them.", "The remaining notes are on the crystal's structure and ground state.", "The gap of an oxide of Zn, Cd, In or tetravalent Sn in r²SCAN is often half the real one."], "values": {"gap_slope_with_pressure_meV_per_GPa": 20.2, "gap_slope_with_log_volume_eV": -3.22, "least_direct_gap_slope_with_log_volume_eV": -3.15, "hydrostatic_bulk_modulus_GPa": 159}, "structure": {"cell": {"a": 5.669, "b": 5.641, "c": 9.771, "beta": 125.28}, "sites": [["Sr", "4e", 0.2433, 0.0301, 0.7491], ["Pd", "2a", 0, 0, 0], ["Sn", "2d", 0.5, 0, 0.5], ["O", "4e", 0.1774, 0.2188, 0.4631], ["O", "4e", 0.2432, 0.715, 0.4626], ["O", "4e", 0.318, 0.0104, 0.2476]], "relaxed_in": "r²SCAN", "starting_structure": "a calculated one from the Alexandria database"}, "ground_state": {"method": "r²SCAN", "program": "dft", "energy_above_hull_meV_per_atom": 31, "band_gap_eV": 0.94, "band_gap_with_spin_orbit_eV": 0.91, "magnetic_order": "none"}, "notes_on_the_results": {"notes": ["With 2% less and more volume (steps of 0.02 in ln V), and the shape and atoms relaxed, the pressure changes by +3.33 and −3.03 GPa, which is a bulk modulus of 159 GPa. Each 1% of volume changes a by 0.28%, b by 0.39% and c by 0.31%, and the angles too.", "The r²SCAN gap changes by +66 meV when squeezed and by −63 meV when stretched, so dE/d ln V is −3.22 eV and dE/dP is 20.2 meV per GPa.", "The least direct gap changes by +65 meV when squeezed and by −61 meV when stretched, so its dE/d ln V is −3.15 eV and its dE/dP is 19.8 meV per GPa."]}, "run_times": {"this_property": ["r²SCAN relaxation in a fixed cell, 9 runs (20 atoms, 150 k-points): from 10 s (1 step) to 23 s (4 steps) on 16 vCPUs (AMD EPYC), summing to 2.5 min.", "r²SCAN single point with band energies, 3 runs (20 atoms, bands at 58 k-points): from 11 s (36 k-points) to 13 s (96 k-points) on 16 vCPUs (AMD EPYC), summing to 36 s.", "Together these used 50 vCPU-minutes."]}}